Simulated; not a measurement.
{"formula": "CdSnAsP", "space_group": "Cc", "property": "Pockels effect", "method": {"name": "r²SCAN perturbation theory for χ⁽²⁾, the Raman tensors and the Born charges, and r²SCAN+rVV10 finite displacements for the vibrations at Γ, in a clamped cell at 0 K and at low optical frequency", "program": "The DFT code, with our own scripts for combining those by Veithen, Gonze and Ghosez's formula", "known_error": "The error of these figures isn't known, since our tests against measurement counted no such run."}, "notes": ["The values leave out spin–orbit coupling."], "caution": "Some of these results are doubtful; see the notes after them.", "structure": {"cell": {"a": 8.501, "b": 8.502, "c": 7.228, "beta": 125.65}, "sites": [["Cd", "4a", 0, 0.1354, 0], ["Sn", "4a", 0.0113, 0.3777, 0.5008], ["As", "4a", 0.1341, 0.1243, 0.7497], ["P", "4a", 0.1296, 0.3808, 0.2514]], "relaxed_in": "r²SCAN+rVV10", "starting_structure": "a calculated one from the Open Quantum Materials Database"}, "values": {"largest_r_pm_per_V": null, "largest_n3r_pm_per_V": null, "largest_n3r_over_the_permittivity_along_the_field_pm_per_V": null}, "ground_state": {"method": "r²SCAN+rVV10", "program": "dft", "energy_above_hull_meV_per_atom": 2, "magnetic_order": "none"}, "notes_on_the_results": {"notes": ["This run failed a check, so its figures are only in these notes, as calculated, and aren't given as values. In r²SCAN+rVV10 the least direct gap is only 0.38 eV, under our limit of 0.7 eV, below which a response of third order depends strongly on the gap, and may not be converged.", "The electrons' response keeps r²SCAN's own gap, which is about 0.4 eV on its k-mesh, though a mesh can miss the band edges. The cell is clamped, as above its acoustic resonances, so the part that a piezoelectric strain adds is left out.", "r in pm/V, with its electrons' and its ions' parts in brackets, and x along a, y along b and z normal to both: r₁₃ = +5.31 (+6.41, −1.10), r₂₃ = −5.24 (−6.30, +1.06), r₅₁ = +4.82 (+6.09, −1.27), r₄₂ = −4.72 (−5.98, +1.26), r₁₁ = −1.69 (−1.62, −0.06), r₃₁ = −0.52 (−0.56, +0.04), and the other independent entries are smaller.", "The largest coefficient for any polarisation of the light and direction of the field is 7.05 pm/V, for light polarised at θ = 59° from z and φ = 180° from x, and a field at θ = 53° from z and φ = 180° from x. The clamped permittivity along that field is 15.1.", "Of that coefficient, taken as positive, the electrons give +8.48 pm/V and the ions −1.43. The ions' largest parts come from the vibrations at 300 cm⁻¹ (−0.84 pm/V, with its kinetic energy 87% on P and 11% on Sn), 335 cm⁻¹ (−0.40 pm/V, with 85% on P and 14% on Sn) and 204 cm⁻¹ (+0.32 pm/V, with 75% on As and 19% on Sn).", "The electrons' refractive index n at low frequency is 3.476 for light polarised along b; 3.476 at θ = 84° from z and φ = 0° from x; 3.568 at θ = 6° from z and φ = 180° from x (x lies along a, and z is normal to a and b). A field E changes the refractive index n by −n³rE/2.", "The product n³r reaches 305 pm/V, for about the same light and field as r.", "The ratio of n³r to the clamped permittivity along the field reaches 20.2 pm/V, for about the same light and field as r.", "The remaining notes are on the crystal's structure and ground state.", "In r²SCAN+rVV10, a gap as narrow as this crystal's is often half the real one, or less."]}, "run_times": {"this_property": ["r²SCAN DFPT Raman tensors and χ⁽²⁾ with their ground state (8 atoms, 4×4×4 k-mesh, 441-point k-mesh for the density and further k-points of its own for the field's response): 20 min on 16 vCPUs (AMD EPYC).", "r²SCAN+rVV10 finite-difference Γ-point phonons with their ground state (8 atoms, 180 k-points): 3.4 min on 16 vCPUs (AMD EPYC).", "r²SCAN DFPT permittivity and Born charges with their ground state (8 atoms, 180 k-points, further k-points of its own for the field's response): 2.5 min on 16 vCPUs (AMD EPYC).", "Together these used 6.9 vCPU-hours."]}}